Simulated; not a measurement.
{"formula": "FeCu5", "space_group": "C2/m", "property": "electric field gradients and quadrupole couplings", "method": {"name": "r²SCAN", "program": "dft", "known_error": "In our tests on 74 crystals, none a known magnet or with a U, 83 quadrupole couplings lay typically 10% from the measured ones, but small ones can be far off, and in four salts with nearly degenerate d orbitals Fe's Mössbauer splittings were mostly 1.6 to 3 times too large."}, "notes": ["The gradients are for atoms at rest. Vzz is the tensor's principal value of largest size. A coupling is the size of eQVzz/h, for the isotope's tabulated quadrupole moment Q (Stone, IAEA, INDC(NDS)-0833, 2021). A site's number counts its element's sites in the structure's order.", "The gradients are those of the magnetic state, whose order, uneven filling of the orbitals or slight distortion can give a site a gradient or an asymmetry that the structure's symmetry forbids. Where it makes a site's atoms differ, the largest is given. An NQR line leaves out the hyperfine field of that order, which would split it.", "The remaining notes are on the crystal's structure and ground state.", "r²SCAN puts the magnetic metals Cr, Fe and Co too low in energy beside many of their compounds, so one that has been made can seem unstable, most of all where that element is among its competing phases.", "r²SCAN can give a metal moments that are too large, or that the real one lacks, and can choose the wrong order."], "caution": "Some of these results are doubtful; see the notes after them.", "values": {"sites": {"Fe": {"Vzz_1e21_V_per_m2": -3.0, "asymmetry": 0.03}, "Cu1": {"Vzz_1e21_V_per_m2": 0.95, "asymmetry": 0.3, "Vzz_axis": "along c (towards a neighbouring Fe)", "isotope": "63Cu", "quadrupole_coupling_size_MHz": 5.03, "highest_NQR_line_MHz": 2.55}, "Cu2": {"Vzz_1e21_V_per_m2": -0.39, "asymmetry": 0.61, "Vzz_axis": "at 90° to its shortest bond (to Cu)", "isotope": "63Cu", "quadrupole_coupling_size_MHz": 2.09, "highest_NQR_line_MHz": 1.11}, "Cu3": {"Vzz_1e21_V_per_m2": 0.45, "asymmetry": 0.87, "Vzz_axis": "at 90° to its shortest bond (to Cu)", "isotope": "63Cu", "quadrupole_coupling_size_MHz": 2.41, "highest_NQR_line_MHz": 1.35}}}, "structure": {"cell": {"a": 11.142, "b": 2.511, "c": 5.109, "beta": 103.18}, "sites": [["Fe", "2a", 0, 0, 0], ["Cu", "2c", 0, 0, 0.5], ["Cu", "4i", 0.3321, 0, 0.1673], ["Cu", "4i", 0.3336, 0, 0.6644]], "relaxed_in": "r²SCAN", "starting_structure": "a calculated one from the Alexandria database"}, "ground_state": {"method": "r²SCAN", "program": "dft", "energy_above_hull_meV_per_atom": 85, "magnetic_order": "antiferromagnetic"}, "notes_on_the_results": {"notes": ["At Cu2, a coarser mesh of k-points changes the gradient by 22%.", "At Cu3, a coarser mesh of k-points changes the gradient by 15%.", "By Löwdin's projections, Cu1's d orbitals hold 9.78 electrons, and dxy + dx²−y² − (dxz + dyz)/2 − dz² is +0.03, with z along the axis of Vzz; Cu2's d orbitals hold 9.78 electrons, and dxy + dx²−y² − (dxz + dyz)/2 − dz² is −0.01, with z along the axis of Vzz; Cu3's d orbitals hold 9.78 electrons, and dxy + dx²−y² − (dxz + dyz)/2 − dz² is +0.01, with z along the axis of Vzz. These counts move charge from anions to cations, so they compare only between sites with like neighbours, and to about 0.03 electron. A positive imbalance makes Vzz more positive, but uneven p orbitals, which aren't counted, often outweigh it.", "At Fe, a coarser mesh of k-points may change the gradient by up to a quarter, or by 0.04 × 10²¹ V/m² where it is small.", "Where the asymmetry is near 1, Vzz's sign and axis say little."]}, "run_times": {"this_property": ["r²SCAN single point with electric field gradients, 2 runs (12 atoms, spin-polarised): 84 s (735 k-points) and 2.8 min (1,500 k-points) on 16 vCPUs.", "r²SCAN single point (12 atoms, 640 k-points, spin-polarised): 99 s on 16 vCPUs (Intel Xeon).", "Together these used 94 vCPU-minutes."]}}